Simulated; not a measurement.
{"formula": "Ga7AlAs8", "space_group": "F-43m", "property": "Raman spectrum", "method": {"name": "harmonic modes at Γ, from force constants, Born charges and Raman tensors by perturbation theory in r²SCAN, with Placzek's formula for a powder's areas at 532 nm and 300 K, off resonance", "program": "The DFT code, with our own scripts for the modes, their symmetries and their areas", "known_error": "In our tests on 40 insulators, half of 110 measured Raman lines were met within 1.4%, and nine in ten within 7%; the line of largest area was the one that is measured strongest in 8 of 10 crystals (whose spectra we took from memory), and no efficiency was set against a measured one."}, "notes": ["Strongest means of largest area. Widths aren't calculated, and a narrow line may stand taller.", "Only a few kinds of bond are examined in naming a mode's motion, so it may also stretch others."], "caution": "Some of these results are doubtful; see the notes after them.", "structure": {"cell": {"a": 11.337}, "sites": [["Ga", "4a", 0, 0, 0], ["Ga", "24g", 0.0002, 0.25, 0.25], ["Al", "4b", 0.5, 0.5, 0.5], ["As", "16e", 0.3751, 0.3751, 0.3751], ["As", "16e", 0.875, 0.875, 0.875]], "relaxed_in": "r²SCAN", "starting_structure": "an ordered model of a disordered alloy, made by putting other elements into a structure from the Materials Project or the Crystallography Open Database and relaxing it with the learned potential PET-OMat"}, "values": {"lines_allowed_by_symmetry": 14, "strongest_line_cm-1": 262, "strongest_line_percent_of_area": 85, "strongest_line_efficiency_1e-9_per_cm_per_sr": 3500, "total_efficiency_1e-9_per_cm_per_sr": 4200, "lines": [{"frequency_cm-1": 64, "symmetry": "E", "area_percent_of_strongest": "<1", "kinetic_energy_and_motion": "Ga 51%, As 49%"}, {"frequency_cm-1": 67, "symmetry": "T2", "area_percent_of_strongest": "<1", "kinetic_energy_and_motion": "As 53%, Ga 43%"}, {"frequency_cm-1": 90, "symmetry": "T2", "area_percent_of_strongest": 2, "kinetic_energy_and_motion": "As 52%, Ga 39%"}, {"frequency_cm-1": 210, "symmetry": "A1", "area_percent_of_strongest": "<1", "kinetic_energy_and_motion": "Ga 54%, As 46%"}, {"frequency_cm-1": 211, "symmetry": "T2", "area_percent_of_strongest": "<1", "kinetic_energy_and_motion": "As 66%, Ga 33%"}, {"frequency_cm-1": 220, "symmetry": "E", "area_percent_of_strongest": "<1", "kinetic_energy_and_motion": "As 100%"}, {"frequency_cm-1": 223, "symmetry": "A1", "area_percent_of_strongest": "<1", "kinetic_energy_and_motion": "As 97%"}, {"frequency_cm-1": 234, "symmetry": "T2", "area_percent_of_strongest": "<1", "kinetic_energy_and_motion": "Ga 71%, As 29%; stretches Ga–As"}, {"frequency_cm-1": 235, "symmetry": "A1", "area_percent_of_strongest": 1, "kinetic_energy_and_motion": "As 57%, Ga 43%; stretches Ga–As"}, {"frequency_cm-1": 242, "symmetry": "T2", "area_percent_of_strongest": "<1", "kinetic_energy_and_motion": "Ga 70%, As 30%; stretches Ga–As"}, {"frequency_cm-1": 251, "symmetry": "T2", "area_percent_of_strongest": 3, "kinetic_energy_and_motion": "As 51%, Ga 49%; stretches Ga–As"}, {"frequency_cm-1": 255, "symmetry": "E", "area_percent_of_strongest": "<1", "kinetic_energy_and_motion": "As 51%, Ga 49%; stretches Ga–As"}, {"frequency_cm-1": 262, "symmetry": "T2", "area_percent_of_strongest": 100, "kinetic_energy_and_motion": "Ga 52%, As 48%; stretches Ga–As"}, {"frequency_cm-1": 361, "symmetry": "T2", "area_percent_of_strongest": 10, "kinetic_energy_and_motion": "Al 81%, As 18%; stretches Al–As"}], "optical_modes_by_where_symmetry_allows_them": {"Raman": "3A1 + 3E", "Raman and infrared": "8T2", "neither Raman nor infrared": "4T1"}, "mean_electronic_permittivity": 11.12}, "ground_state": {"method": "r²SCAN", "program": "dft", "energy_above_hull_meV_per_atom": 1, "magnetic_order": "none"}, "notes_on_the_results": {"notes": ["With a least direct gap of only 1.08 eV in r²SCAN, the Raman strengths are rough, and in our test a gap of 1.2 eV gave ZnO the wrong strongest line. They grow fast as a gap narrows, so any error in the gap shows in them, and a laser of 2.33 eV that is near the real gap, or above it, gives other strengths, by resonance.", "Polar modes are given at their transverse frequencies, with only the Raman area that is scattered within about 15 cm⁻¹ of those. Their longitudinal and oblique waves scatter at other frequencies, up to 366 cm⁻¹, and are left out of the lines, the total and the shares.", "A separate calculation of its harmonic spectrum, by frozen waves, found no imaginary mode at its own wavevectors.", "The remaining notes are on the crystal's structure and ground state.", "At its size, the gap in r²SCAN is typically 20 to 40% too narrow, by our tests, and can be under half the real one."]}, "run_times": {"this_property": ["r²SCAN DFPT Γ-point phonons, permittivity and Born charges with their ground state (16 atoms, 4×4×4 k-mesh, 7×7×7 k-mesh for the density and further k-points of its own for the field's response): 89 s on 16 vCPUs (AMD EPYC).", "r²SCAN DFPT Raman tensors and χ⁽²⁾ with their ground state (16 atoms, 3×3×3 k-mesh, 5×5×5 k-mesh for the density and further k-points of its own for the field's response): 9.8 min on 16 vCPUs (AMD EPYC).", "Together these used 3.0 vCPU-hours."]}}